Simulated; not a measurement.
{"step": "AlH(CH3)I* → AlHI* + CH3*", "face": "Al₃Ti(110)", "about": "Part of a network of reactions for the thermal atomic layer deposition of Al3Ti on itself. The slab was cut from the crystal at rev-vdW-DF2's lattice (a = 3.833, c = 8.610 Å), and is 8.1 Å thick, with its lowest 57% of atoms held and Al outermost. In rev-vdW-DF2 it had the lowest surface energy of 23 endings of 9 low-index faces that aren't polar, each in its smallest cell, at chemical potentials midway between those of the film's equilibria with its two neighbouring solids. In rev-vdW-DF2's tests of this slab with Cl, CO and an adatom, a finer k-mesh than the energies' moved an energy of adsorption by up to 0.03 eV (1.9%), a wider cell (where the site was the same) by 0.007 eV (0.5%), and more held layers by 0.07 eV (4.5%), where the percentages are of those energies' mean size.", "method": "Plane-wave PAW DFT in our DFT code. rev-vdW-DF2 made the structures and vibrations, from starts that learned potentials proposed, and r²SCAN+rVV10, optB88-vdW and RPBE are single points on those structures. optB88-vdW is close kin to rev-vdW-DF2, so their agreement shows little, and RPBE has no dispersion, so it binds large fragments too weakly. A star marks what is adsorbed. Each fragment is alone in its cell on a clean face, where a film that grows is crowded and rough. Energies are electronic, with no zero-point energy unless they say so. The slab is Al66Ti18, with its lowest 48 atoms held, in a cell of 1.40 nm² by 25 Å, with a dipole correction. Its k-mesh is 2×2 shifted for structures and 3×3 shifted for energies, which are extrapolated from a Gaussian smearing of 0.2 eV. Each energy had a search for lower electronic states. rev-vdW-DF2's also tested for a magnet, and the other methods have spin only where it found one. Wavenumbers are with the slab held still, so by the reduced mass the stretch of a bond to one of its atoms is too low, by up to about half where that atom is much the lighter. Reactants and products are each at their lowest found, and apart, from runs that aren't among those timed here. Free molecules and solids were relaxed in rev-vdW-DF2 too, in cells and meshes of their own, and each method has one cutoff for them and the slab. Atoms count as bonded within 1.22 times the sum of their covalent radii plus 0.1 Å, and hollows of different stacking aren't told apart.", "search": "The learned potential PET-MAD began 18 scans and 40 guesses with the bonds half made, and refined the lowest, which it also tried at 24 other places. Another learned potential climbed from 32 copies of the lowest tops. DFT tried 2 of the lowest paths, and a lower one may exist. Moves between sites and conformers are taken to be faster than the step. One calculator jumped between all these structures, which is the likely cause of any warning on its trajectory's energy.", "known_errors": ["Against 15 barriers of small molecules on Ru, Rh, Ir and NiAl, derived from measurements (three are those of functionals that match molecular beams, one of them RPBE), the mean absolute error was 0.41 eV (46% of the mean size) in rev-vdW-DF2, 0.50 (55%) in r²SCAN+rVV10, 0.35 (39%) in optB88-vdW and 0.16 (18%) in RPBE. On average rev-vdW-DF2 put the 7 from the gas 0.56 eV (77%) too low, the 5 splittings on the surface 0.29 eV (31%) too low and the 3 recombinations 0.28 eV (22%) too high. In rev-vdW-DF2, 29 differences between them of over 0.2 eV (0.87 on average) were 58% off, and 86% had the right sign. So rev-vdW-DF2 missed our pass mark (0.2 eV and 25%, with differences under 50% off and 85% right in sign). RPBE met it. Trends between faces are barely tested. No measured case had a halogen, a precursor or a large ligand, or was on Mo or a silicide.", "In all 26 whole reactions that were checked against tabulated enthalpies (of metal halides, carbonyls and RuO₄), all four methods put the way from the gaseous precursor to the film too far uphill, by a mean 1.6 to 1.9 eV a molecule (47% to 57% of the mean size). Their spread doesn't show this error, and how it's shared among the steps is unknown.", "A random 162 steps were searched again on PET-MAD alone, about three times as hard and from another seed. In rev-vdW-DF2 its top was over 0.1 eV lower (about 14% of a typical barrier) in 24, and that much higher in 11. Only 10 of the lower ones were converged saddles that lead to the products, and those were at most 0.5 eV lower.", "As a test of the program alone, VASP made r²SCAN+rVV10 single points on the same structures for 1099 steps of smaller fragments without spin. Its barriers differed from our DFT code's by a mean 0.004 eV (0.6% of their mean size), and by at most 0.03."], "outcome": "The top is a saddle that was converged on DFT's forces, with a negative curvature along its mode. DFT relaxations from its two sides gave the structures before and after it. Those could stop at 0.05 eV/Å, so either may be a shelf and no true minimum.", "top_above_the_reactants_eV": {"rev-vdW-DF2": 0.4, "r²SCAN+rVV10": 0.42, "optB88-vdW": 0.4, "RPBE": 0.41, "range": "0.02 eV, 5% of their mean size (0.02 eV without RPBE)"}, "top_above_the_free_molecule_eV": {"rev-vdW-DF2": -1.53, "r²SCAN+rVV10": -1.69, "optB88-vdW": -1.49, "RPBE": -0.8, "range": "0.89 eV, 65% of their mean size (0.20 eV without RPBE)", "signs": "agree"}, "reaction_energy_eV": {"rev-vdW-DF2": 0.44, "r²SCAN+rVV10": 0.49, "optB88-vdW": 0.43, "RPBE": 0.34, "range": "0.15 eV, 35% of their mean size (0.06 eV without RPBE)", "signs": "agree"}, "rates": {"about": "By transition-state theory, at kT/h over the highest in free energy of the top and the two sides, with no tunnelling, diffusion or count of equivalent paths. Where two fragments meet, a constant is per site, and is to be multiplied by both coverages. The adsorbate's atoms vibrate harmonically on a rigid slab, with imaginary modes and those under 50 cm⁻¹ raised to that, which understates the entropy of what is loosely bound.", "°C": [200, 300, 400], "forward": {"rev-vdW-DF2_zero_point_change_to_the_top_eV": 0.0, "rev-vdW-DF2_prefactor_over_the_top_at_300_°C_per_s": "8.2e+11", "log10_rate_constant_per_s": {"rev-vdW-DF2": [7.7, 8.4, 9.0], "r²SCAN+rVV10": [7.5, 8.3, 8.8], "optB88-vdW": [7.7, 8.4, 8.9], "RPBE": [7.6, 8.3, 8.9], "range": [0.2, 0.1, 0.2], "range_without_RPBE": [0.2, 0.1, 0.2]}}, "backward": {"rev-vdW-DF2_zero_point_change_to_the_top_eV": 0.01, "rev-vdW-DF2_prefactor_over_the_top_at_300_°C_per_s": "4.7e+11", "log10_rate_constant_per_s": {"rev-vdW-DF2": [12.1, 12.0, 11.9], "r²SCAN+rVV10": [12.4, 12.3, 12.2], "optB88-vdW": [11.8, 11.8, 11.8], "RPBE": [10.9, 11.0, 11.1], "range": [1.5, 1.3, 1.1], "range_without_RPBE": [0.6, 0.5, 0.4]}}, "from_the_gas": {"about": "Of an ideal gas that is trapped at every collision, and then either leaves or takes this step, on 15 sites a nm².", "collisions_per_site_and_s_at_10_Pa": [6200.0, 5600.0, 5200.0], "log10_chance_per_collision": {"rev-vdW-DF2": [0.0, 0.0, 0.0], "r²SCAN+rVV10": [0.0, 0.0, 0.0], "optB88-vdW": [0.0, 0.0, 0.0], "RPBE": [0.0, 0.0, -0.2], "range": [0.0, 0.0, 0.2], "range_without_RPBE": [0.0, 0.0, 0.0]}}}, "in_rev-vdW-DF2": {"apart": {"AlH(CH3)I*": "Al to 4 Al and 1 Ti; H to 1 Al; I to 1 Al", "AlHI*": "Al to 4 Al and 1 Ti; H to 1 Al", "CH3*": "C to 1 Al"}, "along_the_path": {"before": {"eV_against_the_top_on_the_structures_mesh": -0.4, "parting_Al1–C2_Å": 1.98, "bonded": "Al to 4 Al and 1 Ti; H to 1 Al; I to 1 Al"}, "top": {"eV_against_the_top_on_the_structures_mesh": 0.0, "parting_Al1–C2_Å": 2.78, "bonded": "Al to 4 Al and 1 Ti; C to 1 Al; H to 1 Al"}, "after": {"eV_against_the_top_on_the_structures_mesh": 0.0, "parting_Al1–C2_Å": 3.0, "bonded": "Al to 4 Al and 1 Ti; C to 1 Al; H to 1 Al"}}, "at_the_top": {"bonds_to_the_slab_Å": {"Al1–Ti(s)": [2.6], "Al1–Al(s)": [2.62, 2.75, 2.94, 3.15], "C2–Al(s)": [2.06], "H6–Al(s)": [1.77]}, "own_bonds_Å": {"C2–H3": 1.1, "C2–H4": 1.1, "C2–H5": 1.1, "Al1–H6": 1.79, "Al1–I7": 2.56}, "bader_charge_e": -1.39, "bader_charges_e": {"Al1": 0.87, "C2": -0.74, "H3": -0.01, "H4": 0.0, "H5": 0.01, "H6": -0.84, "I7": -0.69}, "work_function_eV": {"clean": 4.3, "with_it": 4.55}, "d_band_centre_of_the_bonded_atoms_when_clean_eV": 1.23, "largest_move_of_a_slab_atom_Å": 0.24, "wavenumbers_cm-1": "22i 17 49 91 102 155 168 215 374 420 580 600 632 1075 1172 1248 1380 1401 2904 2970 2995", "structure_Å": "Al1 0.00 0.00 1.27; C2 -1.70 1.95 2.29; H3 -0.83 1.72 2.93; H4 -2.55 1.35 2.65; H5 -1.92 3.01 2.48; H6 1.13 1.32 1.71; I7 -0.07 -1.45 3.37; Ti(s) -0.24 -0.23 -1.32; Al(s) -1.62 -2.37 -0.03; Al(s) 1.21 1.99 0.08; Al(s) 1.13 -2.38 -0.03; Al(s) -1.64 1.96 0.23"}}, "notes": ["No barrier was sought between the gas and its adsorbed state.", "In rev-vdW-DF2, r²SCAN+rVV10 the top lies below the reactants or the products, so the barrier is only the rise to the higher of those."], "run_times": ["a search for a fragment's poses with the learned potential PET-MAD (91 atoms): 407 s on 16 vCPUs (AMD EPYC).", "a search for a step's saddles with the learned potential PET-MAD (91 atoms): 988 s on 16 vCPUs (AMD EPYC).", "rev-vdW-DF2 search for a saddle and its ends in our DFT code, with the learned potential PET-MAD choosing the steps (91 atoms): 1,332 s on 16 vCPUs (AMD EPYC).", "rev-vdW-DF2 relaxation of a slab in our DFT code (84 atoms): 22 s on 16 vCPUs (AMD EPYC).", "rev-vdW-DF2 single point on a slab in our DFT code, with a search for lower electronic states, 3 runs (84 to 91 atoms): 16 to 251 s each on 16 vCPUs (AMD EPYC).", "r²SCAN+rVV10 single point on a slab in our DFT code, with a search for lower electronic states, 2 runs (84 to 91 atoms): 87 to 142 s each on 16 vCPUs (AMD EPYC).", "optB88-vdW single point on a slab in our DFT code, with a search for lower electronic states, 2 runs (84 to 91 atoms): 23 to 371 s each on 16 vCPUs (AMD EPYC, Intel Xeon).", "RPBE single point on a slab in our DFT code, with a search for lower electronic states, 2 runs (84 to 91 atoms): 21 to 44 s each on 16 vCPUs (AMD EPYC, Intel Xeon).", "searches for saddles and their ends with a learned potential, and not DFT (91 atoms): 39 s on one shared H100.", "rev-vdW-DF2 force constants of an adsorbate by finite differences in our DFT code, 2 runs (91 atoms): 186 to 259 s each on 16 vCPUs (AMD EPYC)."]}